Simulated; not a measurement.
{"film": "TiSi2", "face": "C49-TiSi₂(021)", "precursor": "Ti(CH3CH(CH3)O)4", "co_reactants": ["Si2Cl6", "H2"], "about": "A calculated cycle of thermal atomic layer deposition (ALD), in growth on one face of the film itself, so it says nothing of nucleation on another material. Its values are calculated, and use a measurement only where they say so. The precursor and the process may never have been tried, and volatility wasn't calculated. * marks an adsorbed species, (g) a gas and (s) a solid. Formulas show which atoms are joined, and no multiple bonds.", "caveat": "In rev-vdW-DF2's tests of this slab with Cl, CO and an adatom, a finer k-mesh than the energies' moved an energy of adsorption by up to 0.010 eV (0.7%), a wider cell (where the site was the same) by 0.01 eV (0.8%), and more held layers by 0.04 eV (3.3%), where the percentages are of those energies' mean size. By rev-vdW-DF2's static energies this ending would take up more Si even at the film's Si-poor limit, so a lone fragment here binds to a face that would probably be partly covered. The solid TiSi2 of a cycle's reactions is the usual form, against which this one's static energy is -0.015 eV an atom in rev-vdW-DF2. The film is taken to be this form of the crystal, though it may grow in another, or be amorphous.", "series": ["Thermal ALD on C49-TiSi₂(021) with Si2Cl6 and then H2, in which the metal's precursor changes", "Thermal ALD on C49-TiSi₂(021) from Ti(CH3CH(CH3)O)4, in which the co-reactant changes", "Thermal ALD from Ti(CH3CH(CH3)O)4 and Si2Cl6 and then H2, in which the film or its face changes"], "conditions": "Ti(CH3CH(CH3)O)4 at 10 Pa for 2 s, then Si2Cl6 at 100 Pa for 10 s, then H2 at 100 Pa for 10 s, each followed by 5 s in vacuum.", "method": {"slab": "The slab was cut from the crystal at rev-vdW-DF2's lattice (a = 3.537, b = 13.585, c = 3.572 Å), and is 8.6 Å thick, with its lowest 56% of atoms held and Si outermost. In rev-vdW-DF2 it had the lowest surface energy, by only 0.1%, of 34 endings of 9 low-index faces that aren't polar, each in its smallest cell, at chemical potentials midway between those of the film's equilibria with its two neighbouring solids.", "dft": "Plane-wave PAW DFT in our DFT code. Each adsorbed fragment and each step was calculated alone on a slab about 11 to 14 Å wide. Learned potentials proposed poses and paths, and rev-vdW-DF2 gave the structures and the adsorbates' harmonic vibrations. r²SCAN+rVV10, optB88-vdW and RPBE are single points on those. optB88-vdW is close kin to rev-vdW-DF2, so their agreement shows little. RPBE has no dispersion, and can leave a molecule unbound on those structures, which acts as a false barrier to its landing, so its kinetics means little for bulky precursors.", "network": "The steps were listed by rule: the loss of each ligand, the scissions of small fragments, chosen transfers of H and of ligands, and the ways to volatile products. A step outside that list may be faster. A metal complex or silane that any of our cycles doses is taken only in the pose in which it lands, even where a step makes it on the face. Some have a form that is lower by 0.2 to about 2 eV, so such a step can be far too slow. A larger ligand breaks down only by the one or two routes that a rough search with the learned potential PET-MAD found easiest, and takes H in one order. That choice matters: for one Ru precursor, adding other cycles' carbon fragments cut the growth 7 to 600 times, and the precursor's own deposition thousands of times.", "rates": "Harmonic transition-state theory, on the adsorbates' own modes less a saddle's lowest, with those under 50 cm⁻¹ raised to that, and ideal gases with their full entropy. There's no tunnelling, and equivalent paths count once. Diffusion and a molecule's landing in its adsorbed state are assumed to have no barrier. An atom joins or leaves a solid, with no barrier, as a bare adatom. On a flat face a lone one usually lies well above the solid, so the last ligand may leave more easily at a real step or island. A metal atom can also do so with one of the face's O, as at a kink, and in a further run with one halogen. Either can give etching, which may or may not be real. Where DFT's layers of a compound film's own elements, or of Al or Zn, gather into islands, atoms also pass straight between those and the solids, which can speed etching as well as growth, though a step's values are a lone adatom's. Other atoms first have to leave theirs.", "simulation": "Our own mean-field rate equations, with 15 sites a nm² and nothing fitted to measurements, ran from the clean face for up to 100 cycles. Residues can go on building up for thousands, so even a growth that isn't marked as still changing may later fall, or stop. By-products never return, one with a metal, Si or B but no C or H leaves no faster than its vapour pressure in that functional allows (where it isn't also a reactant, and the calculated solids and 100 Pa of O2 can make it up; RPBE's is often many powers of ten above the others', and can give false etching), and the face keeps its structure. In a cycle, residues stay on top and block the face, and a solid that their chemical potentials favour is only noted. The precursor was also run by itself, on the steps that all its cycles on this face share, and once more with its metal's carbides, nitrides, oxides and phosphides free to grow and one atomic layer of the film within reach. Any carbon of its own can also become graphite, with no barrier, in a third such run, and in no other. In those three its own O, and its N except on a nitride, are crowded as its other fragments are. No other solid has a surface of its own, so the model can miss the growth of an oxide that ends a real window. The cycles ended sooner only where they repeated exactly, or were very slow to integrate. Any others are marked as still changing if their deposit varied by over 5% plus 0.005 atoms a nm² in the last 30, unless they swing. A swing's mean can depend on the time steps. The metal and each calculated compound of the film's two elements can grow, with no barrier to nucleation or to mixing, though a bare metal atom reaches a compound only through its pure solid, and one atomic layer of the earlier film can react in each cycle, or in the whole of a reactant's run by itself. Many windows rest on that depth. Si or B that nothing takes up stays adsorbed, so its dose limits itself by assumption. Bare foreign adatoms that are under 1e-20 a site name no solid, unless the face also holds islands of them, or bare carbon chains.", "crowding": "A fragment's binding weakens as in DFT's layers of it, or of one with the same two or more atoms other than H, and steeply beyond the densest, which a small cell can make too sharp for a large ligand. Any other, and NH3, is raised by the layer's spreading pressure times its van der Waals footprint, and if it's volatile by at most its binding. Any attraction in DFT's layers is left out, unless single atoms gather into islands. A gas with a calculated vapour pressure counts as volatile above 1e-4 Pa, a sharp switch that can itself start or stop the growth. Only this cycle's own layers lend their curves, so another cycle on this face may crowd the same fragment differently. A molecule that may lie on top of the layer takes almost no room, so one that evaporates slowly can pile up past a layer. A metal complex's saddle is raised as its reactants are, and any other by the mean of its two sides. There are no hydrogen bonds between unlike species, so NH3 and H2O are hindered too much. In 5678 of our rev-vdW-DF2 calculations of a fragment or a saddle in a layer of another, made after this rule was chosen, the mean rise was 0.52 eV, and 0.80 eV by this rule, whose mean error was 0.50 eV (77% of the rises' mean size). 40% of those layers were of O, CO, Cl or F, and 75% on pure metals. A full layer can jam, since a step's products need their whole size in it, which can give a false lack of growth. Growth can be very sensitive to those sizes: making one residue 7% smaller cut one cycle's a hundredfold, and giving fragments that differ only in H their own sizes, in place of one, moved some onsets by over 200 K, in several functionals alike. The model also assumes that H crowds only H, that bare metal atoms crowd only each other, that a co-reactant's own O, N, halogen, Si, B, Al or Zn species crowd only each other (but for O beside a halide or oxide precursor), and that all the rest crowd each other. In DFT's layers those groups do crowd each other. The assumption stands in for a real layer's defects and for reactions on top of it, so the groups' amounts can add up to more than a real face holds. One further run has a single group. Where a layer was calculated in two cells, and its lone fragment binds more strongly in the wider one than in the narrower, that gain is left out, as is any smaller repulsion."}, "checks_against_measurements": ["This model missed our pass mark against published processes (70% of each outcome right, and temperatures within 50 K, better than guessing their median and 75% in order). So did an earlier version, whose cases guided its changes. It ran at its own doses, on flat faces, and is fitted to no case, but wasn't built blind to any. Growth counted, self-limited or not, at any temperature that the paper tried, unless one foreign solid stayed favoured. The figures are rev-vdW-DF2's. Its new cases are too few for a pass. Of 6 processes that grew the metal, it grew it in 3, but all of those are just old cases with one more dose. In 6 that grew an oxide or a nitride, it grew no metal, but nothing else either. For 7 precursors, its temperatures of decomposition were a mean 219 K from the published ones (42% of the absolute temperature; +162 K with its sign), or 120 K (23%; +40 K) if their carbon can become graphite, against 85 K for guessing their median. Many of the published ones are only upper bounds, and one is disputed. On the old cases, which are no test of the changes, it grew the metal in 19 of the 24 that did (RPBE in 4, and rev-vdW-DF2 in 2 if every adsorbate crowds every other), and wrongly in 3 of the 11 that didn't. It was off by 78 K (16%; +58 K) in 18 lowest reported temperatures of growth, against 47 K for guessing, and by 267 K (50%; +255 K) in 8 of decomposition, or 126 K (24%; +37 K) with graphite, against 86 K. Temperatures outside 50 to 650 °C count as those ends, and without graphite 9 of the 15 precursors didn't decompose below 650 °C. Most of the processes that grew the metal burn the ligands of Ru, Rh or Ir, and none confirms the model's growth from a chloride, or of a silicide or an aluminide.", "The model also missed our pass mark on published processes for Co, Cu, Ni, Pt, W and four nitrides, with no silicide or aluminide among them. They were listed beforehand, but the model was then changed after runs on closely related cycles, and a few weren't calculated. In rev-vdW-DF2 it grew the metal in 13 of 15 that did (7 if every adsorbate crowds every other, and 4 in RPBE), though two of those were only a Cu precursor's own decomposition. The count stayed at 13 until more of nitrogen's steps were added, which made it 14, but that came after these results had been seen, so the gain is no test. It grew the metal in just 2 of 12 more that had been set aside as poorer tests. It grew a conducting nitride in 2 of 10 that did, and only from 450 °C. Of 28 that gave an oxide, another nitride or nothing, it wrongly grew the conductor in 11 (4 with that crowding), and nothing in 14. With O₂ or O₃ as the only co-reactant, all 12 processes of Co, Cu, Ni and W really gave oxides, but it gave the metal in 7. It was off by a mean 122 K (23% of the absolute temperature; +89 K with its sign) in 11 lowest reported temperatures of growth, most of all on the nitrides, against 79 K for guessing their median. In 11 temperatures of decomposition, many only bounds and none on Cu or Ni, it was off by 264 K (51%; +264 K), or 135 K (26%; +84 K) with graphite, against 66 K. Those figures count as 650 °C the 2 that didn't grow below that, and the 7 that didn't decompose (1 with graphite).", "Against the tabulated enthalpies of 26 whole reactions of 12 precursors (halides, carbonyls and RuO₄), for each molecule of precursor, the mean absolute error was 1.57 eV (47% of the mean size) in rev-vdW-DF2, 1.59 (47%) in r²SCAN+rVV10, 1.94 (57%) in optB88-vdW and 1.76 (52%) in RPBE. Every one was too far uphill in every method, so the methods' spread doesn't show this error. VASP repeated three of them in all but RPBE, and was a further 0.05 to 0.36 eV uphill (2% to 13% of the error). In rev-vdW-DF2, 93 differences between them of over 0.3 eV (5.1 on average) were 15% off, and 95% had the right sign. So rev-vdW-DF2 missed our pass mark (0.5 eV and 15%). For 3 that burn two precursors' ligands, the mean absolute error was 5.53 eV (8.9% of the mean size) in rev-vdW-DF2, 4.46 (7.1%) in r²SCAN+rVV10, 5.67 (9.1%) in optB88-vdW and 4.88 (7.8%) in RPBE. So rev-vdW-DF2 missed our pass mark (the same).", "Against 15 barriers of small molecules on Ru, Rh, Ir and NiAl, derived from measurements (three are those of functionals that match molecular beams, one of them RPBE), the mean absolute error was 0.41 eV (46% of the mean size) in rev-vdW-DF2, 0.50 (55%) in r²SCAN+rVV10, 0.35 (39%) in optB88-vdW and 0.16 (18%) in RPBE. On average rev-vdW-DF2 put the 7 from the gas 0.56 eV (77%) too low, the 5 splittings on the surface 0.29 eV (31%) too low and the 3 recombinations 0.28 eV (22%) too high. In rev-vdW-DF2, 29 differences between them of over 0.2 eV (0.87 on average) were 58% off, and 86% had the right sign. So rev-vdW-DF2 missed our pass mark (0.2 eV and 25%, with differences under 50% off and 85% right in sign). RPBE met it. Trends between faces are barely tested. No measured case had a halogen, a precursor or a large ligand, or was on Mo or a silicide.", "Against 9 binding energies of H, O and small molecules on Ru, Rh and Ir, derived from measurements, the mean absolute error was 0.33 eV (29% of the mean size) in rev-vdW-DF2, 0.49 (43%) in r²SCAN+rVV10, 0.33 (29%) in optB88-vdW and 0.29 (25%) in RPBE. In rev-vdW-DF2, all of them were too strong. RPBE's error is mostly that of NH₃ and two alkanes, which it binds too weakly or not at all. In rev-vdW-DF2, 7 differences between them of over 0.2 eV (0.61 on average) were 25% off, and 100% had the right sign. So rev-vdW-DF2 missed our pass mark (0.2 eV and 25%, with differences under 50% off and 85% right in sign). Trends between faces are barely tested. No measured case had a halogen, a precursor or a large ligand, or was on Mo or a compound."], "this_network": {"fragments": 81, "steps": {"with a saddle": 115, "with no saddle on their lowest proposed path": 1, "with an estimated top": 3, "dropped, since a fragment of theirs falls apart by itself": 2}, "layers": 17}, "how_steps_are_given": "Each functional's list is the reaction energy and the barrier (electronic, in eV), and log10 of the rate constant per second at 200, 300 and 400 °C. All are for the bare face, and count from reactants that lie apart, so crowding changes them. A rate is the constant times each reactant's coverage, and a landing's is for one site at its dose's pressure. The bonds and the prefactor are rev-vdW-DF2's, and the prefactor goes with the electronic barrier at 300 °C. The lists of fastest steps rank only scissions, chosen transfers and desorption, and not additions or most other reverse steps, which may be faster.", "cycle": {"simulation": "rev-vdW-DF2's at 400 °C", "outcome": "no growth of TiSi2, with solid TiC favoured; the precursor by itself deposits more if its residues can form TiC", "route": "A closed route for one unit of film, which doesn't run at any useful rate. It's pieced together from the commonest steps in any of that simulation's cycles, with a preference for taking up a co-reactant and for ordinary by-products.", "net": {"reaction": "Ti(CH3CH(CH3)O)4(g) + Si2Cl6(g) + H2(g) → TiSi2(s) + 4 CH3C(CH3)O(g) + 6 HCl(g)", "electronic energy, and free energy at 200, 300 and 400 °C with each gas at 1 bar, in eV": {"rev-vdW-DF2": [9.89, 3.99, 2.91, 1.84], "r²SCAN+rVV10": [10.73, 4.83, 3.75, 2.67], "optB88-vdW": [10.67, 4.76, 3.68, 2.61], "RPBE": [8.4, 2.5, 1.42, 0.34]}, "agreement": "The functionals agree on the sign at 300 °C, where they differ by up to 2.33 eV, or 79% of its mean size.", "by_other_methods": {"about": "Enthalpy at 298 K, partly from measurement. The gases and the solid's free atoms are in each method, in Gaussians, with rev-vdW-DF2's vibrations. The atoms condense by their elements' measured enthalpies of sublimation (CRC Handbook, 2000), and a compound forms from its elements in rev-vdW-DF2. It has no spin–orbit coupling, whose lowering of a heavy atom would put deposition further downhill. No rate or simulation uses it. Against the tabulated enthalpies of 12 reductions of gaseous halides and oxides by H₂, the mean absolute error was 0.46 eV (20% of the mean size) in ωB97M-V, 0.55 (23%) in ωB97M(2) and 0.35 (15%) in CCSD(T). So ωB97M-V missed our pass mark (0.5 eV and 15%). On the 26 reactions by which the slabs' methods were checked, the mean absolute error was 0.72 eV (21% of the mean size) in ωB97M-V, 0.85 (25%) in ωB97M(2) and 0.32 (9.4%) in CCSD(T). On the 3 that burn ligands, the mean absolute error was 1.68 eV (2.7% of the mean size) in ωB97M-V, 1.68 (2.7%) in ωB97M(2) and 0.32 (2.1%) in CCSD(T) (on the 1 that gave a value). No scored case had Rh or Ir.", "enthalpy_at_25_°C_eV": {"ωB97M-V": 8.7, "ωB97M(2)": 8.94}}}, "doses": [{"dose": "Ti(CH3CH(CH3)O)4", "sum": "TiSi2(s) + Ti(CH3CH(CH3)O)4(g) → 2 TiSi(s) + 4 CH3C(CH3)O(g) + 2 H2(g)", "steps": [{"step": "Ti(CH3CH(CH3)O)4(g) → Ti(CH3CH(CH3)O)4*", "rev-vdW-DF2": [-1.84, 0.0, 3.7, 3.6, 3.6], "r²SCAN+rVV10": [-2.12, 0.0, 3.7, 3.6, 3.6], "optB88-vdW": [-2.02, 0.0, 3.7, 3.6, 3.6], "RPBE": [0.65, 0.65, -12.5, -11.0, -10.0]}, {"step": "Ti(CH3CH(CH3)O)4* → Ti(CH3CH(CH3)O)3* + CH3CH(CH3)O*", "rev-vdW-DF2": [-0.75, 0.31, 9.8, 10.4, 10.8], "r²SCAN+rVV10": [-0.82, 0.37, 9.2, 9.9, 10.4], "optB88-vdW": [-0.66, 0.31, 9.8, 10.3, 10.7], "RPBE": [-0.7, 0.23, 10.7, 11.1, 11.4], "bonds_at_the_saddle": "Ti–O 2.93 Å", "log10_prefactor": 13.1}, {"step": "Ti(CH3CH(CH3)O)3* → Ti(CH3CH(CH3)O)2* + CH3CH(CH3)O*", "rev-vdW-DF2": [-0.58, 0.46, 7.7, 8.5, 9.2], "r²SCAN+rVV10": [-0.56, 0.49, 7.3, 8.2, 8.9], "optB88-vdW": [-0.6, 0.43, 7.9, 8.8, 9.3], "RPBE": [-0.32, 0.29, 9.5, 10.0, 10.4], "bonds_at_the_saddle": "Ti–O 2.94 Å", "log10_prefactor": 12.5}, {"step": "Ti(CH3CH(CH3)O)2* → Ti(CH3CH(CH3)O)* + CH3CH(CH3)O*", "rev-vdW-DF2": [-0.22, 0.53, 7.8, 8.8, 9.5], "r²SCAN+rVV10": [-0.31, 0.4, 9.1, 9.9, 10.4], "optB88-vdW": [-0.13, 0.59, 7.1, 8.2, 9.0], "RPBE": [-0.48, 0.0, 13.0, 13.1, 13.1], "bonds_at_the_saddle": "Ti–O 2.75 Å", "log10_prefactor": 13.4}, {"step": "Ti(CH3CH(CH3)O)* → Ti(CH3C(CH3)O)* + H*", "rev-vdW-DF2": [0.27, 0.94, 4.4, 5.9, 6.9], "r²SCAN+rVV10": [0.22, 0.97, 4.1, 5.6, 6.7], "optB88-vdW": [0.31, 0.99, 3.8, 5.4, 6.5], "RPBE": [0.6, 1.23, 1.3, 3.3, 4.7], "bonds_at_the_saddle": "C–H 2.03 Å", "log10_prefactor": 14.1}, {"step": "Ti(CH3C(CH3)O)* → Ti* + CH3C(CH3)O*", "rev-vdW-DF2": [0.7, 1.3, -1.5, 0.9, 2.6], "r²SCAN+rVV10": [0.75, 1.32, -1.8, 0.7, 2.4], "optB88-vdW": [0.69, 1.31, -1.6, 0.8, 2.5], "RPBE": [0.95, 1.3, -1.5, 0.9, 2.6], "bonds_at_the_saddle": "Ti–O 3.27 Å", "log10_prefactor": 12.3}, {"step": "CH3CH(CH3)O* → CH3C(CH3)O* + H*", "times": "3", "rev-vdW-DF2": [0.51, 1.58, -2.1, 0.6, 2.5], "r²SCAN+rVV10": [0.58, 1.72, -3.6, -0.6, 1.5], "optB88-vdW": [0.53, 1.61, -2.4, 0.3, 2.3], "RPBE": [0.68, 1.56, -1.9, 0.7, 2.6], "bonds_at_the_saddle": "C–H 1.60 Å", "log10_prefactor": 14.5}, {"step": "CH3C(CH3)O* → CH3C(CH3)O(g)", "times": "4", "rev-vdW-DF2": [1.5, 1.5, 3.4, 6.1, 7.9], "r²SCAN+rVV10": [1.57, 1.57, 2.7, 5.5, 7.4], "optB88-vdW": [1.57, 1.57, 2.7, 5.5, 7.4], "RPBE": [0.41, 0.41, 13.0, 13.1, 13.1], "log10_prefactor": 19.3}, {"step": "2 H* → H2*", "times": "2", "note": "Its top is the highest of several saddles.", "rev-vdW-DF2": [0.77, 0.95, 3.6, 5.5, 6.8], "r²SCAN+rVV10": [0.99, 1.16, 1.5, 3.7, 5.3], "optB88-vdW": [0.72, 0.92, 4.0, 5.9, 7.1], "RPBE": [0.57, 0.84, 4.9, 6.5, 7.7], "bonds_at_the_saddle": "H–H 0.77 Å", "log10_prefactor": 13.9}, {"step": "H2* → H2(g)", "times": "2", "rev-vdW-DF2": [0.05, 0.05, 11.1, 11.0, 11.0], "r²SCAN+rVV10": [0.04, 0.04, 11.2, 11.1, 11.0], "optB88-vdW": [0.06, 0.06, 11.0, 10.9, 10.9], "RPBE": [-0.01, 0.0, 11.7, 11.5, 11.4], "log10_prefactor": 11.5}, {"step": "Ti* → Ti(s)", "reaction_energy_eV": {"rev-vdW-DF2": 0.47, "r²SCAN+rVV10": 0.6, "optB88-vdW": 0.43, "RPBE": 0.49}}, {"step": "TiSi2(s) → TiSi(s) + Si*", "reaction_energy_eV": {"rev-vdW-DF2": 0.1, "r²SCAN+rVV10": 0.0, "optB88-vdW": -0.03, "RPBE": 0.07}}, {"step": "Ti(s) + Si* → TiSi(s)", "reaction_energy_eV": {"rev-vdW-DF2": -1.53, "r²SCAN+rVV10": -1.63, "optB88-vdW": -1.45, "RPBE": -1.49}}]}, {"dose": "Si2Cl6", "sum": "2 TiSi(s) + Si2Cl6(g) → 2 TiSi2(s) + 6 Cl*", "steps": [{"step": "Si2Cl6(g) → Si2Cl6*", "rev-vdW-DF2": [-0.48, 0.0, 4.7, 4.4, 4.0], "r²SCAN+rVV10": [-0.49, 0.0, 4.7, 4.5, 4.1], "optB88-vdW": [-0.64, 0.0, 4.7, 4.7, 4.6], "RPBE": [0.4, 0.4, -4.2, -3.2, -2.5]}, {"step": "Si2Cl6* → SiCl2SiCl3* + Cl*", "rev-vdW-DF2": [-1.21, 0.42, 8.0, 8.8, 9.3], "r²SCAN+rVV10": [-1.3, 0.58, 6.3, 7.4, 8.1], "optB88-vdW": [-1.14, 0.5, 7.2, 8.1, 8.8], "RPBE": [-0.65, 0.9, 3.0, 4.6, 5.8], "bonds_at_the_saddle": "Si–Cl 2.29 Å", "log10_prefactor": 12.5}, {"step": "SiCl2SiCl3* → SiCl3* + SiCl2*", "rev-vdW-DF2": [-0.61, 0.55, 6.9, 7.9, 8.6], "r²SCAN+rVV10": [-0.71, 0.75, 4.9, 6.2, 7.2], "optB88-vdW": [-0.51, 0.65, 5.9, 7.1, 8.0], "RPBE": [-0.48, 0.75, 4.8, 6.2, 7.2], "bonds_at_the_saddle": "Si–Si 2.71 Å", "log10_prefactor": 12.8}, {"step": "SiCl3* → SiCl2* + Cl*", "rev-vdW-DF2": [-0.6, 0.35, 8.8, 9.5, 9.9], "r²SCAN+rVV10": [-0.65, 0.55, 6.8, 7.8, 8.5], "optB88-vdW": [-0.5, 0.42, 8.1, 8.8, 9.4], "RPBE": [-0.47, 0.42, 8.1, 8.9, 9.4], "bonds_at_the_saddle": "Cl–Si 2.39 Å", "log10_prefactor": 12.6}, {"step": "SiCl2* → SiCl* + Cl*", "times": "2", "rev-vdW-DF2": [-0.72, 0.4, 8.2, 9.0, 9.5], "r²SCAN+rVV10": [-0.73, 0.6, 6.2, 7.3, 8.0], "optB88-vdW": [-0.6, 0.45, 7.7, 8.5, 9.1], "RPBE": [-0.56, 0.66, 5.4, 6.7, 7.5], "bonds_at_the_saddle": "Si–Cl 2.38 Å", "log10_prefactor": 12.5}, {"step": "SiCl* → Cl* + Si*", "times": "2", "rev-vdW-DF2": [-0.18, 0.71, 5.0, 6.3, 7.2], "r²SCAN+rVV10": [-0.22, 0.82, 3.9, 5.4, 6.4], "optB88-vdW": [-0.23, 4.7, 6.0, 7.0], "RPBE": [0.05, 0.78, 4.3, 5.7, 6.7], "bonds_at_the_saddle": "Si–Cl 2.57 Å", "log10_prefactor": 12.6}, {"step": "TiSi(s) + Si* → TiSi2(s)", "times": "2", "reaction_energy_eV": {"rev-vdW-DF2": -0.1, "r²SCAN+rVV10": 0.0, "optB88-vdW": 0.03, "RPBE": -0.07}}]}, {"dose": "H2", "sum": "3 H2(g) + 6 Cl* → 6 HCl(g)", "steps": [{"step": "H2(g) → H2*", "times": "3", "rev-vdW-DF2": [-0.05, 0.0, 5.8, 5.7, 5.7], "r²SCAN+rVV10": [-0.04, 0.0, 5.8, 5.7, 5.7], "optB88-vdW": [-0.06, 0.0, 5.8, 5.7, 5.7], "RPBE": [0.01, 0.01, 5.8, 5.7, 5.7]}, {"step": "H2* → 2 H*", "times": "3", "note": "Its top is the highest of several saddles.", "rev-vdW-DF2": [-0.77, 0.18, 8.2, 8.5, 8.7], "r²SCAN+rVV10": [-0.99, 0.16, 8.4, 8.7, 8.9], "optB88-vdW": [-0.72, 0.2, 8.0, 8.4, 8.6], "RPBE": [-0.57, 0.27, 7.2, 7.7, 8.1], "bonds_at_the_saddle": "H–H 0.77 Å", "log10_prefactor": 10.1}, {"step": "Cl* + H* → HCl*", "times": "6", "rev-vdW-DF2": [1.66, 1.71, -4.5, -1.3, 0.9], "r²SCAN+rVV10": [1.87, 1.92, -6.7, -3.1, -0.7], "optB88-vdW": [1.63, 1.7, -4.3, -1.2, 1.0], "RPBE": [1.31, 1.49, -2.0, 0.7, 2.6], "bonds_at_the_saddle": "Cl–H 1.43 Å", "log10_prefactor": 13.7}, {"step": "HCl* → HCl(g)", "times": "6", "rev-vdW-DF2": [0.25, 0.25, 11.9, 12.2, 12.4], "r²SCAN+rVV10": [0.24, 0.24, 11.9, 12.2, 12.4], "optB88-vdW": [0.28, 0.28, 11.5, 11.9, 12.2], "RPBE": [0.01, 0.01, 13.0, 13.1, 13.1], "log10_prefactor": 14.4}]}]}, "competing_reactions": {"fastest_steps_of_each_reactant_and_ligand": {"Ti(CH3CH(CH3)O)4*": [{"step": "Ti(CH3CH(CH3)O)4* → Ti(CH3CH(CH3)O)3* + CH3CH(CH3)O*", "values": "as above"}, {"step": "Ti(CH3CH(CH3)O)4* → Ti(CH3CH(CH3)O)4(g)", "rev-vdW-DF2": [1.84, 1.84, 2.6, 5.9, 8.1], "r²SCAN+rVV10": [2.12, 2.12, -0.4, 3.4, 6.0], "optB88-vdW": [2.02, 2.02, 0.7, 4.3, 6.7], "RPBE": [-0.65, 0.0, 13.0, 13.1, 13.1], "log10_prefactor": 22.1}, {"step": "Ti(CH3CH(CH3)O)4* → Ti(CH3CH(CH3)O)3(CH3C(CH3)O)* + H*", "rev-vdW-DF2": [-0.39, 1.23, 1.4, 3.4, 4.8], "r²SCAN+rVV10": [-0.42, 1.24, 1.3, 3.3, 4.8], "optB88-vdW": [-0.36, 1.29, 0.8, 2.9, 4.4], "RPBE": [-0.28, 1.53, -1.8, 0.8, 2.6], "bonds_at_the_saddle": "C–H 1.78 Å", "log10_prefactor": 14.2}], "Si2Cl6*": [{"step": "Si2Cl6* → Si2Cl6(g)", "rev-vdW-DF2": [0.48, 0.48, 12.6, 13.1, 13.1], "r²SCAN+rVV10": [0.49, 0.49, 12.5, 13.1, 13.1], "optB88-vdW": [0.64, 0.64, 10.9, 11.9, 12.5], "RPBE": [-0.4, 0.0, 13.0, 13.1, 13.1], "log10_prefactor": 17.3}, {"step": "Si2Cl6* → SiCl2SiCl3* + Cl*", "values": "as above"}, {"step": "Si2Cl6* → 2 SiCl3*", "note": "Its top isn't a converged saddle, but is held where a learned potential's was. In DFT further bonds parted beyond its top.", "rev-vdW-DF2": [-1.22, 4.3, 5.6, 6.6], "r²SCAN+rVV10": [-1.37, 0.84, 3.2, 4.7, 5.8], "optB88-vdW": [-1.15, 0.82, 3.5, 5.0, 6.0], "RPBE": [-0.66, 1.35, -2.2, 0.3, 2.0], "log10_prefactor": 12.2}], "H2*": [{"step": "H2* → H2(g)", "values": "as above"}, {"step": "H2* → 2 H*", "values": "as above"}], "CH3CH(CH3)O*": [{"step": "CH3CH(CH3)O* → CH3C(CH3)O* + H*", "values": "as above"}]}, "the_precursor_alone": {"about": "One dose and purge of the precursor on the clean face at 400 °C, in rev-vdW-DF2's simulation.", "gases_given_off_less_taken_up_per_nm2": {"H2(g)": 5.2, "CH3C(CH3)O(g)": 2.3, "Ti(CH3CH(CH3)O)4(g)": -0.87}, "left_on_each_nm2": {"Si*": 3.8, "C*": 3.4, "O*": 1.1}, "one_of_its_routes": "TiSi2(s) + Ti(CH3CH(CH3)O)4(g) → 2 TiSi(s) + 4 CH3C(CH3)O(g) + 2 H2(g)", "steps": [{"step": "Ti(CH3CH(CH3)O)4(g) → Ti(CH3CH(CH3)O)4*", "values": "as above"}, {"step": "Ti(CH3CH(CH3)O)4* → Ti(CH3CH(CH3)O)3* + CH3CH(CH3)O*", "values": "as above"}, {"step": "Ti(CH3CH(CH3)O)3* → Ti(CH3CH(CH3)O)2* + CH3CH(CH3)O*", "values": "as above"}, {"step": "Ti(CH3CH(CH3)O)2* → Ti(CH3CH(CH3)O)* + CH3CH(CH3)O*", "values": "as above"}, {"step": "Ti(CH3CH(CH3)O)* → Ti(CH3C(CH3)O)* + H*", "values": "as above"}, {"step": "Ti(CH3C(CH3)O)* → Ti* + CH3C(CH3)O*", "values": "as above"}, {"step": "CH3CH(CH3)O* → CH3C(CH3)O* + H*", "times": "3", "values": "as above"}, {"step": "CH3C(CH3)O* → CH3C(CH3)O(g)", "times": "4", "values": "as above"}, {"step": "2 H* → H2*", "times": "2", "values": "as above"}, {"step": "H2* → H2(g)", "times": "2", "values": "as above"}, {"step": "Ti* → Ti(s)", "values": "as above"}, {"step": "TiSi2(s) → TiSi(s) + Si*", "times": "2", "values": "as above"}, {"step": "1/2 Ti(s) + Si* → 1/2 TiSi2(s)", "times": "2", "reaction_energy_eV": {"rev-vdW-DF2": -0.81, "r²SCAN+rVV10": -0.82, "optB88-vdW": -0.71, "RPBE": -0.78}}]}, "by_thermodynamics": {"about": "Each reactant's most favourable overall reaction by itself or with the film, whatever its rate, among the calculated solids and this network's gases, by rev-vdW-DF2's free energy at 300 °C.", "Ti(CH3CH(CH3)O)4": {"reaction": "13/3 TiSi2(s) + Ti(CH3CH(CH3)O)4(g) → 2 SiO2(s) + 20/3 SiC(s) + 16/3 TiC(s) + 14 H2(g)", "electronic energy, and free energy at 200, 300 and 400 °C with each gas at 1 bar, in eV": {"rev-vdW-DF2": [-6.44, -15.76, -17.06, -18.38], "r²SCAN+rVV10": [-7.43, -16.75, -18.05, -19.36], "optB88-vdW": [-8.14, -17.47, -18.76, -20.08], "RPBE": [-1.7, -11.02, -12.32, -13.64]}, "agreement": "The functionals agree on the sign at 300 °C, where they differ by up to 6.44 eV, or 39% of its mean size."}, "Si2Cl6": {"reaction": "3/2 TiSi2(s) + Si2Cl6(g) → 5 Si(s) + 3/2 TiCl4(g)", "electronic energy, and free energy at 200, 300 and 400 °C with each gas at 1 bar, in eV": {"rev-vdW-DF2": [-0.51, -0.89, -0.96, -1.03], "r²SCAN+rVV10": [-0.49, -0.87, -0.95, -1.02], "optB88-vdW": [-1.12, -1.5, -1.57, -1.64], "RPBE": [-0.65, -1.03, -1.1, -1.17]}, "agreement": "The functionals agree on the sign at 300 °C, where they differ by up to 0.62 eV, or 54% of its mean size."}, "H2": "none"}, "decomposition_in_the_gas": {"method": "Single points in Gaussian bases in our DFT code, on PBE0-D3(BJ) structures, for the single steps that a search with the learned potential OrbMol-v2 found likeliest. Saddles have transition-state theory's rates, and bonds that break without one a ceiling, from rejoining at every collision. The rates are for 10 Pa of the vapour in 100 Pa of N2, and are forward ones alone, so less is lost where the products rejoin. Surfaces, chains and routes of several steps aren't counted, and can be far faster. Against 5 measured rates of silanes' and aluminium alkyls' eliminations at high pressure, the rates were off by a mean factor of 18.1 in ωB97M-V, 19.8 in PBE0-D3(BJ) and 86.0 in r²SCAN-D4. As free-energy barriers, in ωB97M-V, 8 differences between them of over 0.2 eV (0.68 on average) were 29% off, and 100% had the right sign. So ωB97M-V missed our pass mark (tenfold, with differences under 50% off and 85% right in sign). No transition metal's rate was checked, nor the slowing at low pressure. These rates aren't in the simulation.", "Ti(CH3CH(CH3)O)4": {"fastest_at_400_°C": "Ti(CH3CH(CH3)O)4 → TiH(CH3CH(CH3)O)3 + CH3C(CH3)O", "log10 of the calculated channels' forward rate per second at 200, 300 and 400 °C": {"ωB97M-V": [-7.2, -3.5, -0.9], "PBE0-D3(BJ)": [-8.4, -4.5, -1.8], "r²SCAN-D4": [-7.6, -3.8, -1.2], "ωB97M(2)": [-7.8, -4.0, -1.3]}}, "Si2Cl6": {"fastest_at_400_°C": "Si2Cl6 → SiCl4 + SiCl2", "log10 of the calculated channels' forward rate per second at 200, 300 and 400 °C": {"ωB97M-V": [-7.2, -3.5, -1.0], "PBE0-D3(BJ)": [-7.7, -3.9, -1.3], "r²SCAN-D4": [-7.7, -4.0, -1.3], "ωB97M(2)": [-8.3, -4.4, -1.7], "CCSD(T)": [-8.8, -4.8, -2.1]}}, "H2": {"fastest_at_400_°C": "H2 → 2 H", "log10 of a ceiling on the calculated channels' forward rate per second at 200, 300 and 400 °C": {"ωB97M-V": [-39.8, -31.6, -25.8], "PBE0-D3(BJ)": [-38.0, -30.1, -24.5], "r²SCAN-D4": [-39.4, -31.3, -25.6], "ωB97M(2)": [-39.8, -31.6, -25.8], "CCSD(T)": [-40.2, -31.9, -26.1]}}}}, "simulated_growth": {"about": "Simulated every 25 °C. Growth is the metal's atoms a nm² in the last cycle, and counts from 0.15. It's unlimited, as in chemical vapour deposition, if it's over 30 or if a dose of the precursor by itself still deposits over a quarter as much after 200 to 1,900 s of it, on the shared steps, which lack any traps or routes that this cycle's add. That deposit may then still be changing, by tenfold or more. What one reactant deposits otherwise is named at about that share, and etching is a net loss of the metal. Such rates assume an endless supply of gas. Self-limited growth needn't be saturated, since the cycle may clear the residues that stop a reactant by itself. A window is where growth is self-limited, the metal's share of the deposit is within 9 at.% of the film's, the precursor doesn't go on depositing with its residues, and no foreign solid is named. One is named only if it's favoured at the end of every dose (in unlimited growth, of the precursor's), among the elements and the incomplete set of compounds, nearly all binary, that were calculated. The face also has to hold over one atom a nm² of each of its foreign elements, even if only in whole ligands, so a solid may be favoured within a window too. Of several, the one that gains most for each of its atoms is named, though another may be more stable. All four functionals put every checked deposition from a halide, a carbonyl or RuO4 too far uphill, by about half of its enthalpy's mean size, so a lack of growth, or etching, may be false even where they agree.", "doubt": "Any metal from the precursor by itself grows at this compound face's rates, though it would soon cover the face, so such growth may be false. The precursor's carbon has no sink in the model's main runs, so any that stays shuts the face, and limits the growth by assumption. A lack of deposition by the precursor alone, or a window's upper end, is therefore no sign that it's stable. In the other limit, if its carbon can also become graphite with no barrier, which may be too easy, the precursor alone first goes on depositing at 200 °C in rev-vdW-DF2. Only bare C atoms and chains become graphite, so any other fragments can jam the face, and delay that by over 100 K.", "rev-vdW-DF2": {"°C": [100, 150, 200, 250, 300, 350, 400], "Ti in a cycle": [0, 0, 0.0079, 0.0093, 0.016, 0.029, 0.028], "Si in a cycle": [0, 0, 0, 0, 0.015, 0.028, 0.027], "Ti from the precursor alone, with no sink for its carbon": [0, 0, 0.028, 0, 0, 0, 0], "the same if its residues can form solids": [0, 0, 0.0082, 0.029, 0.053, 0.22, 0.29], "Ti from the precursor alone, if its residues can form solids, and its carbon graphite, with no barrier": [0, 0, 0.17, 2.4, 12, 48, 100], "C left in broken ligands by its first dose": [0.44, 4.1, 3.8, 3.5, 3.4, 3.4, 3.4], "at_400_°C_where_the_cycles_give_no_growth": {"left_on_each_nm2": {"Si*": 3.7, "C*": 3.4, "O*": 1.5}, "most_limiting_step": "CH3C(CH3)O* → CH3C(CH3)O(g), in the dose and purge of Ti(CH3CH(CH3)O)4. Its barrier on the bare face is 1.50 eV. Made ten times faster both ways, it raises the growth a few cycles later from 0.028 to 0.11, the most of 22 tried that pile up no residue. Over the last 20 of 200 more cycles the mean growth is 0.11 with that haste, and 0.027 without."}}, "r²SCAN+rVV10": {"°C": [100, 150, 200, 250, 300, 350, 400], "Ti in a cycle": [0, 0, 0.0068, 0.024, 0.0097, 0.019, 0.042], "Si in a cycle": [0, 0, 0, 0.023, 0.0095, 0.018, 0.04], "Ti from the precursor alone, with no sink for its carbon": [0, 0, 0.008, 0, 0, 0, 0], "the same if its residues can form solids": [0, 0, 0.0086, 0.033, 0.13, 0.071], "Ti from the precursor alone, if its residues can form solids, and its carbon graphite, with no barrier": [0, 0, 0.023, 0.39, 3.7, 11, 40], "still_changing_in_the_last_cycle": "250 to 275 °C", "C left in broken ligands by its first dose": [0.2, 0.68, 3.5, 3.5, 3.4, 3.4, 3.4], "at_400_°C_where_the_cycles_give_no_growth": {"left_on_each_nm2": {"C*": 3.3, "Si*": 2.0, "TiCl*": 2.0, "O*": 1.7}, "most_limiting_step": "CH3C(CH3)O* → CH3C(CH3)O(g), in the dose and purge of Ti(CH3CH(CH3)O)4. Its barrier on the bare face is 1.57 eV. Made ten times faster both ways, it raises the growth a few cycles later from 0.042 to 0.11, the most of 23 tried that pile up no residue. Over the last 20 of 200 more cycles the mean growth is 0.27 with that haste, and 0.025 without."}}, "optB88-vdW": {"°C": [100, 150, 200, 250, 300, 350, 400], "Ti in a cycle": [0, 0, 0, 0.0053, 0.0098, 0.013, 0.015], "Si in a cycle": [0, 0, 0, 0, 0, 0, 0], "Ti from the precursor alone, with no sink for its carbon": [0, 0, 0.0078, 0, 0, 0, 0], "the same if its residues can form solids": [0, 0, 0.026, 0.0088, 0.012, 0.045, 0.1], "Ti from the precursor alone, if its residues can form solids, and its carbon graphite, with no barrier": [0, 0, 0.071, 0.28, 4.6, 18, 42], "still_changing_in_the_last_cycle": "500 to 525 °C", "C left in broken ligands by its first dose": [0.047, 0.87, 3.8, 3.5, 3.4, 3.5, 3.5], "at_400_°C_where_the_cycles_give_no_growth": {"left_on_each_nm2": {"Si*": 3.8, "C*": 3.4, "O*": 1.4}, "most_limiting_step": "CH3C(CH3)O* → CH3C(CH3)O(g), in the dose and purge of Ti(CH3CH(CH3)O)4. Its barrier on the bare face is 1.57 eV. Made ten times faster both ways, it raises the growth a few cycles later from 0.014 to 0.05, the most of 22 tried that pile up no residue. Over the last 20 of 200 more cycles the mean growth is 0.047 with that haste, and 0.012 without."}}, "RPBE": {"°C": [100, 150, 200, 250, 300, 350, 400], "Ti in a cycle": [0, 0, 0, 0, 0, 0, 0], "Si in a cycle": [0, 0, 0, 0, 0, 0, 0], "Ti from the precursor alone, with no sink for its carbon": [0, 0, 0, 0, 0, 0, 0], "Ti from the precursor alone, if its residues can form solids, and its carbon graphite, with no barrier": [0, 0, 0, 0, 0, 0, 0], "C left in broken ligands by its first dose": [0, 0, 0, 0, 0, 0, 0], "at_400_°C_where_the_cycles_give_no_growth": {"left_on_each_nm2": {"Si*": 3.8}}}, "rev-vdW-DF2, if every adsorbate crowds every other": {"50 to 75 °C": "no growth of TiSi2, with solid SiO2 favoured", "100 °C": "no growth of TiSi2, with solid SiC favoured", "125 to 150 °C": "no growth of TiSi2, with solid C favoured", "175 to 350 °C": "no growth of TiSi2, with solid TiC favoured", "375 °C": "no growth of TiSi2, with solid TiC favoured; the precursor by itself deposits more if its residues can form TiC", "400 °C": "self-limited growth, off the film's composition, with solid TiC favoured; the precursor by itself deposits more if its residues can form TiC", "425 to 475 °C": "no growth of TiSi2; the precursor by itself deposits more if its residues can form TiC", "500 to 650 °C": "no growth of TiSi2"}, "rev-vdW-DF2, if a metal atom can join or leave the film with one halogen, as at a kink": {"50 °C": "no growth of TiSi2, with solid SiO2 favoured", "75 °C": "no growth of TiSi2, with solid TiC favoured", "100 °C": "no growth of TiSi2, with solid C favoured", "125 to 300 °C": "no growth of TiSi2, with solid TiC favoured", "325 to 450 °C": "no growth of TiSi2, with solid TiC favoured; the precursor by itself deposits more if its residues can form TiC", "475 to 525 °C": "no growth of TiSi2, with solid TiC favoured", "550 to 650 °C": "no growth of TiSi2, with solid TiC favoured; the precursor by itself deposits more if its residues can form TiC"}}, "one_simulated_cycle": {"about": "Cycle 100 of rev-vdW-DF2's simulation at 400 °C, on each nm². Only the largest amounts are given.", "doses": [{"dose": "Ti(CH3CH(CH3)O)4", "gases_given_off_less_taken_up": {"CH3C(CH3)O(g)": 0.11, "H2(g)": 0.068, "Ti(CH3CH(CH3)O)4(g)": -0.029}, "left_after_its_purge": {"Si*": 3.7, "C*": 3.4, "O*": 1.5}, "change_in_solids": {"TiSi(s)": -0.056}}, {"dose": "Si2Cl6", "gases_given_off_less_taken_up": {"Si2Cl6(g)": -0.014}, "left_after_its_purge": {"Si*": 3.6, "C*": 3.4, "O*": 1.5, "TiCl*": 0.06}, "change_in_solids": {"TiSi(s)": 0.23, "Ti5Si4(s)": -0.062, "TiSi2(s)": 0.052}}, {"dose": "H2", "gases_given_off_less_taken_up": {"HCl(g)": 0.079, "H2(g)": -0.051, "C2H4(g)": 0.0056}, "left_after_its_purge": {"Si*": 3.7, "C*": 3.4, "O*": 1.5}, "change_in_solids": {"TiSi(s)": -0.14, "Ti5Si4(s)": 0.045, "TiSi2(s)": -0.045}}]}, "simulated_window_up_to_400_°C": {"rev-vdW-DF2": "none", "r²SCAN+rVV10": "none", "optB88-vdW": "none", "RPBE": "none", "agreement": "No functional has one.", "rev-vdW-DF2, if every adsorbate crowds every other": "none", "rev-vdW-DF2, if a metal atom can join or leave the film with one halogen, as at a kink": "none"}}